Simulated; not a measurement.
{"step": "Al(N(CH3)2)2Cl* → Al(N(CH3)2)2* + Cl*", "face": "γ-TiAl(110)", "about": "Part of a network of reactions for the thermal atomic layer deposition of TiAl on itself. The slab was cut from the crystal at rev-vdW-DF2's lattice (a = 2.808, c = 4.064 Å), and is 8.4 Å thick, with its lowest 57% of atoms held and Al outermost. Its indices are those of the usual four-atom cell, whose a is √2 times that one. In rev-vdW-DF2 it had the lowest surface energy, by only 1 to 3%, of 8 endings of 5 low-index faces that aren't polar, each in its smallest cell, at chemical potentials midway between those of the film's equilibria with its two neighbouring solids. In rev-vdW-DF2's tests of this slab with Cl, CO and an adatom, a finer k-mesh than the energies' moved an energy of adsorption by up to 0.02 eV (1.3%), a wider cell (where the site was the same) by 0.02 eV (1.4%), and more held layers by 0.09 eV (6.0%), where the percentages are of those energies' mean size. The film is taken to be this form of the crystal, though it may grow in another, or be amorphous. The clean slab has no moment in rev-vdW-DF2, but r²SCAN+rVV10 has a magnetic state that is 5 meV an atom lower, which isn't used.", "method": "Plane-wave PAW DFT in our DFT code. rev-vdW-DF2 made the structures and vibrations, from starts that learned potentials proposed, and r²SCAN+rVV10, optB88-vdW and RPBE are single points on those structures. optB88-vdW is close kin to rev-vdW-DF2, so their agreement shows little, and RPBE has no dispersion, so it binds large fragments too weakly. A star marks what is adsorbed. Each fragment is alone in its cell on a clean face, where a film that grows is crowded and rough. Energies are electronic, with no zero-point energy unless they say so. The slab is Al48Ti36, with its lowest 48 atoms held, in a cell of 1.37 nm² by 25 Å, with a dipole correction. Its k-mesh is 2×2 shifted for structures and 3×3 for energies, which are extrapolated from a Gaussian smearing of 0.2 eV. Each energy had a search for lower electronic states. rev-vdW-DF2's also tested for a magnet, and the other methods have spin only where it found one. Wavenumbers are with the slab held still, so by the reduced mass the stretch of a bond to one of its atoms is too low, by up to about half where that atom is much the lighter. Reactants and products are each at their lowest found, and apart, from runs that aren't among those timed here. Free molecules and solids were relaxed in rev-vdW-DF2 too, in cells and meshes of their own, and each method has one cutoff for them and the slab. Atoms count as bonded within 1.22 times the sum of their covalent radii plus 0.1 Å, and hollows of different stacking aren't told apart.", "search": "The learned potential PET-MAD began 18 scans and 40 guesses with the bonds half made, and refined the lowest, which it also tried at 24 other places. Another learned potential climbed from 32 copies of the lowest tops. DFT tried 2 of the lowest paths, and a lower one may exist. Moves between sites and conformers are taken to be faster than the step. One calculator jumped between all these structures, which is the likely cause of any warning on its trajectory's energy.", "known_errors": ["Against 15 barriers of small molecules on Ru, Rh, Ir and NiAl, derived from measurements (three are those of functionals that match molecular beams, one of them RPBE), the mean absolute error was 0.41 eV (46% of the mean size) in rev-vdW-DF2, 0.50 (55%) in r²SCAN+rVV10, 0.35 (39%) in optB88-vdW and 0.16 (18%) in RPBE. On average rev-vdW-DF2 put the 7 from the gas 0.56 eV (77%) too low, the 5 splittings on the surface 0.29 eV (31%) too low and the 3 recombinations 0.28 eV (22%) too high. In rev-vdW-DF2, 29 differences between them of over 0.2 eV (0.87 on average) were 58% off, and 86% had the right sign. So rev-vdW-DF2 missed our pass mark (0.2 eV and 25%, with differences under 50% off and 85% right in sign). RPBE met it. Trends between faces are barely tested. No measured case had a halogen, a precursor or a large ligand, or was on Mo or a silicide.", "In all 26 whole reactions that were checked against tabulated enthalpies (of metal halides, carbonyls and RuO₄), all four methods put the way from the gaseous precursor to the film too far uphill, by a mean 1.6 to 1.9 eV a molecule (47% to 57% of the mean size). Their spread doesn't show this error, and how it's shared among the steps is unknown.", "A random 162 steps were searched again on PET-MAD alone, about three times as hard and from another seed. In rev-vdW-DF2 its top was over 0.1 eV lower (about 14% of a typical barrier) in 24, and that much higher in 11. Only 10 of the lower ones were converged saddles that lead to the products, and those were at most 0.5 eV lower.", "As a test of the program alone, VASP made r²SCAN+rVV10 single points on the same structures for 1099 steps of smaller fragments without spin. Its barriers differed from our DFT code's by a mean 0.004 eV (0.6% of their mean size), and by at most 0.03."], "outcome": "The top is a saddle that was converged on DFT's forces, with a negative curvature along its mode. DFT relaxations from its two sides gave the structures before and after it. Those could stop at 0.05 eV/Å, so either may be a shelf and no true minimum.", "top_above_the_reactants_eV": {"rev-vdW-DF2": 0.4, "r²SCAN+rVV10": 0.49, "optB88-vdW": 0.43, "RPBE": 0.38, "range": "0.11 eV, 26% of their mean size (0.09 eV without RPBE)"}, "top_above_the_free_molecule_eV": {"rev-vdW-DF2": -2.44, "r²SCAN+rVV10": -2.55, "optB88-vdW": -2.45, "RPBE": -1.02, "range": "1.53 eV, 72% of their mean size (0.11 eV without RPBE)", "signs": "agree"}, "reaction_energy_eV": {"rev-vdW-DF2": 0.32, "r²SCAN+rVV10": 0.4, "optB88-vdW": 0.37, "RPBE": 0.19, "range": "0.21 eV, 66% of their mean size (0.08 eV without RPBE)", "signs": "agree"}, "rates": {"about": "By transition-state theory, at kT/h over the highest in free energy of the top and the two sides, with no tunnelling, diffusion or count of equivalent paths. Where two fragments meet, a constant is per site, and is to be multiplied by both coverages. The adsorbate's atoms vibrate harmonically on a rigid slab, with imaginary modes and those under 50 cm⁻¹ raised to that, which understates the entropy of what is loosely bound.", "°C": [200, 300, 400], "forward": {"rev-vdW-DF2_zero_point_change_to_the_top_eV": -0.03, "rev-vdW-DF2_prefactor_over_the_top_at_300_°C_per_s": "5.7e+12", "log10_rate_constant_per_s": {"rev-vdW-DF2": [8.8, 9.5, 10.1], "r²SCAN+rVV10": [7.9, 8.8, 9.4], "optB88-vdW": [8.6, 9.3, 9.9], "RPBE": [9.0, 9.7, 10.2], "range": [1.1, 0.9, 0.8], "range_without_RPBE": [0.9, 0.7, 0.7]}}, "backward": {"rev-vdW-DF2_zero_point_change_to_the_top_eV": 0.01, "rev-vdW-DF2_prefactor_over_the_top_at_300_°C_per_s": "1.3e+12", "log10_rate_constant_per_s": {"rev-vdW-DF2": [11.2, 11.4, 11.5], "r²SCAN+rVV10": [11.1, 11.3, 11.4], "optB88-vdW": [11.4, 11.5, 11.6], "RPBE": [10.0, 10.4, 10.6], "range": [1.4, 1.1, 1.0], "range_without_RPBE": [0.3, 0.2, 0.2]}}, "from_the_gas": {"about": "Of an ideal gas that is trapped at every collision, and then either leaves or takes this step, on 15 sites a nm².", "collisions_per_site_and_s_at_10_Pa": [6600.0, 6000.0, 5500.0], "log10_chance_per_collision": {"rev-vdW-DF2": [0.0, 0.0, 0.0], "r²SCAN+rVV10": [0.0, 0.0, 0.0], "optB88-vdW": [0.0, 0.0, 0.0], "RPBE": [0.0, 0.0, -0.2], "range": [0.0, 0.0, 0.2], "range_without_RPBE": [0.0, 0.0, 0.0]}}}, "in_rev-vdW-DF2": {"apart": {"Al(N(CH3)2)2Cl*": "Al to 4 Al and 1 Ti; N to 1 Al (×2)", "Al(N(CH3)2)2*": "Al to 4 Al and 1 Ti; N to 1 Al (×2)", "Cl*": "Cl to 2 Al"}, "along_the_path": {"before": {"eV_against_the_top_on_the_structures_mesh": -0.22, "parting_Al1–Cl20_Å": 2.35, "bonded": "Al to 3 Al and 1 Ti; N to 1 Al (×2); Cl to 1 Al"}, "top": {"eV_against_the_top_on_the_structures_mesh": 0.0, "parting_Al1–Cl20_Å": 3.2, "bonded": "Al to 4 Al and 1 Ti; N to 1 Al (×2); Cl to 2 Al"}, "after": {"eV_against_the_top_on_the_structures_mesh": -0.19, "parting_Al1–Cl20_Å": 4.92, "bonded": "Al to 4 Al and 1 Ti; N to 1 Al (×2); Cl to 1 Al"}}, "at_the_top": {"bonds_to_the_slab_Å": {"Al1–Ti(s)": [2.6], "Al1–Al(s)": [2.73, 2.76, 2.76, 2.95], "N6–Al(s)": [2.11], "N15–Al(s)": [2.11], "Cl20–Al(s)": [2.38, 2.79]}, "own_bonds_Å": {"Al1–N6": 1.96, "C2–N6": 1.48, "N6–C7": 1.48, "Al1–N15": 1.97, "C11–N15": 1.48, "N15–C16": 1.48}, "bader_charge_e": -1.55, "bader_charges_e": {"Al1": 1.07, "C2": 0.29, "N6": -1.5, "C7": 0.29, "C11": 0.28, "N15": -1.49, "C16": 0.29, "Cl20": -0.83}, "work_function_eV": {"clean": 4.29, "with_it": 3.7}, "d_band_centre_of_the_bonded_atoms_when_clean_eV": 1.13, "largest_move_of_a_slab_atom_Å": 0.22, "wavenumbers_cm-1": "66i 65 86 93 115 125 150 165 183 191 196 202 232 242 250 262 286 292 352 359 399 423 497 531 881 883 1016 1017 1074 1075 1088 1090 1134 1134 1202 1202 1383 1385 1410 1411 1414 1418 1432 1433 1436 1437 1449 1453 2881 2890 2896 2899 2936 2949 2952 2954 2956 2979 3025 3036", "structure_Å": "Al1 0.00 0.00 1.29; C2 1.28 -2.17 2.92; H3 0.65 -2.86 2.34; H4 0.77 -1.98 3.89; H5 2.25 -2.65 3.12; N6 1.49 -0.91 2.17; C7 2.37 -0.05 2.98; H8 2.56 0.92 2.47; H9 3.35 -0.53 3.13; H10 1.93 0.16 3.97; C11 -0.52 2.43 2.76; H12 -0.10 2.16 3.75; H13 0.30 2.77 2.11; H14 -1.21 3.28 2.91; N15 -1.22 1.28 2.16; C16 -2.31 0.88 3.07; H17 -1.92 0.50 4.03; H18 -2.94 0.10 2.62; H19 -2.95 1.76 3.29; Cl20 -2.01 -2.33 2.17; Ti(s) 0.02 0.14 -1.31; Al(s) 2.17 -1.25 0.21; Al(s) -2.09 -1.29 0.04; Al(s) 2.09 1.56 -0.07; Al(s) -1.98 1.59 0.22; Al(s) -1.99 -4.08 0.00"}}, "notes": ["No barrier was sought between the gas and its adsorbed state."], "run_times": ["a search for a fragment's poses with the learned potential PET-MAD (104 atoms): 842 s on 16 vCPUs (Intel Xeon).", "a search for a step's saddles with the learned potential PET-MAD (104 atoms): 887 s on 16 vCPUs (AMD EPYC).", "rev-vdW-DF2 search for a saddle and its ends in our DFT code, with the learned potential PET-MAD choosing the steps (104 atoms): 1,071 s on 16 vCPUs (Intel Xeon).", "rev-vdW-DF2 relaxation of a slab in our DFT code (84 atoms): 24 s on 16 vCPUs (AMD EPYC).", "rev-vdW-DF2 single point on a slab in our DFT code, with a search for lower electronic states, 3 runs (84 to 104 atoms): 22 to 265 s each on 16 vCPUs (AMD EPYC).", "r²SCAN+rVV10 single point on a slab in our DFT code, with a search for lower electronic states, 2 runs (84 to 104 atoms): 85 to 242 s each on 16 vCPUs (AMD EPYC).", "optB88-vdW single point on a slab in our DFT code, with a search for lower electronic states, 2 runs (84 to 104 atoms): 35 to 80 s each on 16 vCPUs (AMD EPYC).", "RPBE single point on a slab in our DFT code, with a search for lower electronic states, 2 runs (84 to 104 atoms): 26 to 41 s each on 16 vCPUs (AMD EPYC).", "searches for saddles and their ends with a learned potential, and not DFT (104 atoms): 22 s on one shared H100.", "rev-vdW-DF2 force constants of an adsorbate by finite differences in our DFT code, 4 runs (104 atoms): 441 to 1,321 s each on 16 vCPUs (AMD EPYC, Intel Xeon)."]}